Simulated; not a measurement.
{"property": "binding of a point defect to a dislocation", "host": "InP", "host_structure": "zinc-blende", "dislocation": "Lomer edge dislocation", "burgers_vector": "1/2⟨110⟩, 4.18 Å long", "line": "⟨110⟩", "glide_plane": "{001}", "core": "P core", "form": "5/7 ring (rings as seen along the line)", "defect": "Ni in place of In", "series": ["Substitutes for In, and its vacancy, at the Lomer edge dislocation (P core) in InP, by defect", "Ni in place of In at the dislocations of InP, by dislocation"], "definition": "The defect's energy in the perfect crystal less that at its best place found at the core, each over the same cell without it, so that a positive value means attraction. The defect is defined by the atoms added and removed, and may take any shape. The main value has the Fermi level at the middle of each method's own gap, and on each side the charge that HSE06 makes stable there, among those found. The cores' own bands keep their filling.", "cell": "A periodic cell of 560 atoms, 16.7 Å long along the line, has two straight dislocations of opposite sign. Each lies 21 Å from the nearest other, and the cell was strained to cancel its mean stress, except along the line. The two cores are chemically unlike, and can carry opposite charges, which shifts each one's electrostatic potential. One dislocation takes the defect.", "method": "Plane-wave PAW DFT in our DFT code, at 0 K, with no vibrations or spin–orbit coupling. Every run has a cutoff of 330 eV (the middle of its fade, and below the program's default for many elements) and Gaussian smearing of 0.01 eV. r²SCAN relaxed the structures, at its own lattice. The values in HSE06 and a dielectric-dependent r²SCAN hybrid (10.3% exact exchange, which is 1/ε∞ in r²SCAN) are single points on those. Each supercell's energy follows our DFT code's search for lower electronic states, magnetic ones included. The reference is a perfect supercell of 576 atoms with the same length along the line. Forces are under 0.02 eV/Å, at the k-point (¼, ¼, ¼). Charged cells have Kumagai and Oba's correction, with r²SCAN's static permittivity (a mean of 12.7), and the two cells are aligned by the potential at the atoms farthest from the cores. A charge counts only where our own test finds its carriers bound to the defect, and not spread through the cell or along a core. A carrier that only a hybrid's own relaxation would trap is missed.", "search": "At the core the learned potential PET-OMat made 55 relaxations, from unlike sites and from random leaps. At each charge of the main search another learned potential relaxed 35 starts. DFT relaxed 14 structures: the lowest of those and some sites picked for their strain or bonding, and at other charges its own lowest and some with a bond opened. The perfect crystal was searched likewise, with 4 in DFT.", "known_errors": "This kind of calculation missed its small check against measurements. In Si, r²SCAN binds neutral O 44% and neutral B 90% more strongly than measured, and neutral Au 53% more weakly, though measurements average over sites. A weaker check of sites, mostly against images of nitride alloys, passed with 9 of 10: in eight cases in GaN, AlN and diamond (four from one experiment) r²SCAN puts the solute on the observed side of the core, as its size alone would, and in GaN it picks the dislocation that gathers more Al, but not the one that gathers more Mg. Binding energies in other hosts, and the charge levels, are unchecked. In 15 repeats, a cell with 1.8 times the atoms changed r²SCAN's binding by 0.025 eV (3%) on average, and by up to 0.08 eV (20%) for a charged dopant in GaAs. In 5, a longer line changed it by 0.016 eV (1%) on average. In 29 random cases, two searches from different seeds, one twice as wide and neither with exchanges of atoms, gave main values within 0.05 eV in 25. For a vacancy and an interstitial in SiC they differed by 0.6 and 0.7 eV (19 and 66%). In 6 cases the energy at some charge differed by over 0.1 eV, so the other charges and the levels are less sure. On 67 bindings in 14 semiconductors, r²SCAN in VASP differed by 0.024 eV (2%) on average, and at most by 0.18 eV (43%), for Cu in InP. That leaves out five in which VASP ended in another spin state, and those in which it gave no value. In 58 tests of r²SCAN, PBEsol and RPBE on small cells, these settings gave forces within 0.5% of those at 600 eV with the default cores.", "doubts": ["A charged defect's binding here includes the electrostatic potential of a charged line, which depends on the distance to the other core, and in a real crystal on its screening.", "Some of these results are doubtful; see the notes after them."], "charge": {"at_the_core": -1, "in_the_perfect_crystal": -1}, "binding_energy_eV": {"r²SCAN": 0.89, "HSE06": 0.8, "dielectric-dependent r²SCAN hybrid": 0.83}, "agreement": "All find attraction. They span 0.09 eV, or 11% of their mean size.", "by_charge": {"+1": {"r²SCAN at the core": "changes the other dislocation's bonds, probably by passing carriers to it", "r²SCAN in the perfect crystal": "leaves holes in a band"}, "0": {"r²SCAN at the core": "4 P at 2.21 Å, 3.0 μB", "r²SCAN in the perfect crystal": "4 P at 2.29–2.30 Å, 3.0 μB", "binding_eV": {"r²SCAN": 0.81, "HSE06": 0.79}}, "−1": {"r²SCAN at the core": "4 P at 2.23–2.30 Å, 2.0 μB", "r²SCAN in the perfect crystal": "4 P at 2.32 Å, 2.0 μB", "binding_eV": {"r²SCAN": 0.89, "HSE06": 0.8}}, "−2": {"r²SCAN at the core": "4 P at 2.20–2.23 Å, 1.0 μB, but not stable while the clean core is neutral, so the core itself may hold these carriers", "r²SCAN in the perfect crystal": "4 P at 2.26–2.29 Å, 1.0 μB, and metastable, as freeing carriers to a band gains 0.19 eV"}}, "charge_levels": {"about": "Transitions between the charges that count, in eV above the perfect crystal's valence edge, so with no shallow, hydrogen-like ones. HSE06 has only the charges that r²SCAN makes stable in or near its gap, at the core or in the crystal. The core's are given only within the window in which the clean core stays neutral, as judged by the clean array's bands and by opening a bond to trap two carriers.", "r²SCAN": {"crystal's_gap": 1.03, "in_the_perfect_crystal": {"0/−1": 0.4}, "window": [0.37, 0.61], "at_the_core": "none found", "binding_eV_with_the_Fermi_level_at_the_window's_ends": [0.86, 0.89]}, "HSE06": {"crystal's_gap": 1.36, "in_the_perfect_crystal": {"0/−1": 0.23}, "window": [0.44, 0.91], "at_the_core": "none found", "binding_eV_with_the_Fermi_level_at_the_window's_ends": [0.8, 0.8]}}, "structures_in_r²SCAN": {"about": "Of the main states. Atoms are given in Å from the guest, with z along the line, and at the core y normal to {001}. The crystal's nearest neighbours are 2.56 Å apart. A Löwdin charge depends on its basis, and suits only a comparison of the two places.", "clean_core": {"period_ang": 4.18, "in_8.35_ang_of_line": {"rings_of_3_4_5_or_7_atoms": {"5": 4, "7": 4}, "atoms_without_their_four_usual_neighbours": {"P bonded to 3 In and 1 P": 4}}, "shortest_and_longest_bonds_ang": {"In–P": [2.47, 2.72], "P–P": [2.23, 2.23]}, "least_and_greatest_bond_angle_deg": [92, 129]}, "at_the_core": {"ang_from_the_core's_middle": 2.4, "side": "the extra half-plane's (compressed)", "clean_site's_Voronoi_volume_percent_over_the_crystal's": -5.1, "clean_site's_neighbours": {"P": 4}, "electron's_potential_energy_at_the_clean_site_over_the_far_atoms'_eV": -0.19, "nearest_atoms": "4 P at 2.23–2.30 Å", "ang_off_its_site": 0.09, "host_atoms_that_moved_over_0.3_bonds": 0, "Lowdin_charge_e": 0.78, "moment_added_to_the_cell_muB": 2.0, "guest's_Hirshfeld_moment_muB": 1.12, "charge_correction_eV": 0.05, "atoms": ["Ni 0.00 0.00 0.00", "P 1.55 1.59 -0.04", "P -1.82 1.30 -0.08", "P 0.68 -1.20 1.82", "P 0.63 -1.16 -1.88", "In 3.51 0.09 -0.04", "In -3.66 -0.38 -0.05", "P 2.90 -1.33 2.04", "P 2.86 -1.32 -2.10", "In -0.87 -3.25 2.02", "In -0.87 -3.23 -2.10", "In 0.03 0.05 4.01", "In -2.17 2.77 1.95", "In 1.76 3.07 1.96", "In 1.75 3.06 -2.04", "In 0.02 0.06 -4.09", "In -2.19 2.79 -2.08", "P -3.19 -1.86 2.04", "P -3.20 -1.86 -2.14"]}, "in_the_perfect_crystal": {"nearest_atoms": "4 P at 2.32 Å", "ang_off_its_site": 0.1, "host_atoms_that_moved_over_0.3_bonds": 0, "Lowdin_charge_e": 0.86, "moment_added_to_the_cell_muB": 2.0, "guest's_Hirshfeld_moment_muB": 1.29, "charge_correction_eV": 0.05, "atoms": ["Ni 0.00 0.00 0.00", "P 1.09 -0.78 1.89", "P -0.07 2.31 -0.12", "P 1.00 -0.71 -1.97", "P -2.20 -0.71 -0.12", "In 3.51 0.00 2.01", "In -1.21 3.35 1.92", "In 2.27 3.35 -0.08", "In -0.01 0.00 4.05", "In 1.16 -3.32 2.02", "In -3.57 0.01 1.92", "In 3.45 0.01 -2.13", "In 1.13 -3.27 -2.12", "In -2.41 -3.27 -0.08", "In -3.60 0.02 -2.12", "In -1.22 3.38 -2.13", "In -0.03 0.02 -4.18"]}}, "notes_on_the_results": {"doubts": ["So whatever happens over about 5 Å from a core may owe more to the cell than to a lone dislocation."]}, "run_times": ["r²SCAN relaxation of the host alone in the dipole's cell, with a search for lower electronic states, in our DFT code (560 atoms): 52 s on one H200.", "a search of a defect's sites and shapes, with the learned potential PET-OMat, 2 runs (560 to 576 atoms): 97 to 121 s each on 16 vCPUs (AMD EPYC, Intel Xeon).", "r²SCAN relaxation of the defect in the dipole's cell, with a search for lower electronic states, in our DFT code, 14 runs (560 atoms): 106 to 201 s each on one H100.", "relaxations with a learned potential, and not DFT, 8 runs (560 to 576 atoms): 3 to 9 s each on one shared H100.", "HSE06 single point of the defect in the dipole's cell, with a search for lower electronic states, in our DFT code, 3 runs (560 atoms): 269 to 886 s each on one H100.", "HSE06 single point of the host alone in the dipole's cell, with a search for lower electronic states, in our DFT code (560 atoms): 99 s on one H200.", "r²SCAN relaxation of carriers that the clean core traps, in the dipole's cell, with a search for lower electronic states, in our DFT code, 2 runs (560 atoms): 76 to 107 s each on one H200.", "dielectric-dependent r²SCAN hybrid single point of the defect in the dipole's cell, with a search for lower electronic states, in our DFT code (560 atoms): 561 s on one H100.", "dielectric-dependent r²SCAN hybrid single point of the host alone in the dipole's cell, with a search for lower electronic states, in our DFT code (560 atoms): 132 s on one H200.", "r²SCAN relaxation of the host alone in the perfect supercell, with a search for lower electronic states, in our DFT code (576 atoms): 46 s on one H100.", "r²SCAN relaxation of the defect in the perfect supercell, with a search for lower electronic states, in our DFT code, 4 runs (576 atoms): 111 to 157 s each on one H100.", "HSE06 single point of the defect in the perfect supercell, with a search for lower electronic states, in our DFT code, 3 runs (576 atoms): 194 to 561 s each on one H100.", "HSE06 single point of the host alone in the perfect supercell, with a search for lower electronic states, in our DFT code (576 atoms): 111 s on one H200.", "dielectric-dependent r²SCAN hybrid single point of the defect in the perfect supercell, with a search for lower electronic states, in our DFT code (576 atoms): 367 s on one H100.", "dielectric-dependent r²SCAN hybrid single point of the host alone in the perfect supercell, with a search for lower electronic states, in our DFT code (576 atoms): 148 s on one H200."]}